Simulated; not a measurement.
{"material": "amorphous Ge₀.₈Ga₀.₂O₁.₉ on GaN", "family": "amorphous insulators on GaN and silicon carbide", "design": {"channel": "GaN", "host": "Ge", "guest": "Ga", "share": 0.2, "nitrogen": 0}, "what": "band alignment of amorphous Ge₀.₈Ga₀.₂O₁.₉ on GaN(0001)", "method": "The line-up is the mean of 10 stacks in r²SCAN, and the insulator's edges are the median of 6 vibrating cells in dielectric-dependent PBE0. All were quenched with the learned potential PET-MAD. The channel's edges are HSE06's, with spin–orbit coupling. The code is our DFT code, but for the channel's lattice and spin–orbit shift and the permittivity, which are VASP's. The interfaces are abrupt, with no interlayer. A stack has a gap if r²SCAN gives it over 0.3 eV at its one k-point. The others are averaged in, and the barriers are unsound if they are the majority. The optical permittivity is from r²SCAN in VASP.", "check_against_measurements": {"summary": "Barriers for holes were compared with 18 photoemission values from three groups, mostly of simple oxides on GaN. A change of insulator within one group's values was 0.63 eV off, against 1.03 eV for predicting no change, but among the metal oxides alone it was hardly better than predicting no change. Barriers for electrons failed the same check (1.6 eV off, no better than no change), and oxynitrides, the interface's own dipole and the other properties are unchecked.", "properties": {"barrier for holes": {"bar": "missed, with an error in a change of 0.63 eV, where 0.5 was allowed and predicting no change gives 1.03", "least_change_taken_as_resolved": "0.65 eV"}}, "failed": {"barrier for electrons": "an error in a change of 1.63 eV, against a bar of 0.50 and 1.60 for predicting no change"}}, "known_limit": "Against 12 measured cases on GaN and SiC, ten of this method's conduction edges were within about 0.8 eV, as often high as low. MgO's was about 3 eV too low, and that of an oxide of Al and Ti 1.5 eV too high. So a change in the barrier for electrons between insulators was no better than predicting none.", "caveats": ["By our own rule, a cell is partly crystallised if its cations' strongest Bragg peak is over half a perfect crystal's. Glassy ones have 0.15 to 0.4 of it, and some lie between.", "The hybrid's gaps of these glasses can miss those of real films by about 2 eV either way. Silica's is 9.9 eV against a measured 8.9 (Afanas'ev and Stesmans, 2000), and MgO's barriers on GaN are 2.3 eV for holes and 0.1 for electrons, against a measured 1.2 and 2.8 (Supardan and colleagues, 2019)."], "percent_of_stacks_with_a_gap": 90.0, "channel_gap_ev": 3.154, "values": {"electron_barrier_ev": 1.262, "hole_barrier_ev": 2.062, "insulator_gap_ev": 6.478, "density_g_cm3": 3.772, "optical_permittivity": 2.679}, "standard_errors_of_sampling": {"electron_barrier_ev": 0.166, "hole_barrier_ev": 0.2, "insulator_gap_ev": 0.24, "density_g_cm3": 0.122, "optical_permittivity": 0.073}, "partly_crystallised_but_counted_with_the_rest": {"stacks": "0 of 10", "cells_of_the_glass": "0 of 6"}, "definitions": "The barrier for holes is the channel's valence edge less the insulator's, and that for electrons is the insulator's conduction edge less the channel's. By our own rule, the glass's valence edge passes over one filled level for every 20 anions, which in oxides usually puts it 0.2 to 0.7 eV under the highest, and with nitrogen can put it further. Its conduction edge passes over up to as many empty levels that are spread over fewer than ten atoms.", "run_times": ["r²SCAN and HSE06 on the channel's crystal in our DFT code (4 atoms): 11 s on 16 vCPUs (Intel Xeon).", "melt, quench and vibrations of the glass with PET-MAD, 6 runs (116 atoms): 2,028 to 2,430 s each on 4 vCPUs (AMD EPYC).", "r²SCAN relaxation of the glass in our DFT code, 6 runs (116 atoms): 195 to 806 s each on 16 vCPUs (Intel Xeon).", "levels of the glass in our DFT code, once with HSE06 and twice with dielectric-dependent PBE0, 6 runs (116 atoms): 543 to 929 s each on 16 vCPUs (AMD EPYC, Intel Xeon).", "melt and quench of the insulator on the channel with PET-MAD, 10 runs (293 atoms): 1,124 to 2,746 s each on 16 vCPUs (AMD EPYC).", "r²SCAN relaxation of the stack in our DFT code, 10 runs (383 atoms): 387 to 707 s each on 16 vCPUs (Intel Xeon)."]}